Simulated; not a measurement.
{"title": "In(CH₃)₃(g) → In(CH₃)₂* + CH₃*, at whichever two nearby dimer atoms give the lowest path (bare Si and bare Si) on Si(001)-2×1", "sort": "dissociative adsorption", "process": "epitaxy on Si from the vapour, or its doping, pretreatment or contamination", "equation": "In(CH₃)₃(g) → In(CH₃)₂* + CH₃*", "surface": "Si(001)-2×1: rows of dimers, eight to a cell. It is clean. The site is whichever two nearby dimer atoms give the lowest path (Si and Si), which are bare. In the equation, * marks a group on the surface.", "molecules": ["trimethylindium"], "series": [{"series": "dissociative adsorption, as the reaction changes (crystal: Si; face: (001)-2×1; cover of the other sites: none; at whichever two nearby dimer atoms give the lowest path (bare Si and bare Si))", "what_changes": "the reaction", "here": "In(CH₃)₃(g) → In(CH₃)₂* + CH₃*"}, {"series": "dissociative adsorption, as the crystal changes (reaction: In(CH₃)₃(g) → In(CH₃)₂* + CH₃*; face: (001)-2×1; cover of the other sites: none; site: whichever two nearby dimer atoms give the lowest path)", "what_changes": "the crystal", "here": "Si, at whichever two nearby dimer atoms give the lowest path (bare Si and bare Si)"}], "method": {"slab": "The slab has 7 atomic layers, and was built at the bulk's r²SCAN+rVV10 lattice constants. Its lowest two layers are held, as is the underside's ending of H. The top's reconstruction and cover were chosen, and weren't tested against others. For this record DFT relaxed all but the 64 held atoms of the slab's 144 (Si₁₁₂H₃₂), in a periodic cell of 15.37 by 15.37 Å at 90° (2.36 nm²) that is 27.5 Å high. Any DFT that went into making the slab beforehand, as for its lattice constants, was done in our DFT code, another plane-wave PAW code.", "dft": "Plane-wave PAW DFT in VASP 6.6.1, with a cutoff of 500 eV, the single k-point (0.25, 0.25), Gaussian smearing of 0.02 eV and a dipole correction. Each gas is one molecule in a box, at the same cutoff. The PAW datasets are VASP's C_GW_new, H_GW, In_d and Si, whose projectors are applied in real space on slabs. Structures were converged on r²SCAN+rVV10's own forces, to 0.03 eV/Å unless a doubt says otherwise, by our optimiser, in which a learned potential only chooses the next point. Each energy is then a single point from a fresh start, with its total moment held at a whole number. Where a closed shell on a slab had orbitals that polarise easily, or a narrow gap, a start with opposed moments was tried too, and a triplet if that won, if the gap was narrow or, in r²SCAN+rVV10, if one atom had filled and empty levels close together. A molecule with a small gap was tried at other total moments. Other methods began from r²SCAN+rVV10's moments, and on a slab kept an open shell's total. The lowest state is given, and that search can miss a lower one. The values in HSE06-D3(BJ), rev-vdW-DF2 and RPBE are such single points on r²SCAN+rVV10's structures, and not those methods' own minima or saddles. RPBE has no dispersion term, so can put a state that dispersion binds, as it does a large adsorbed molecule, far too high. Short launches in RPBE start each run, seed its spins, and print the charges of r²SCAN+rVV10's orbitals, which they then hold still. Their energies and forces, of which VASP can warn, aren't used.", "search": "Paths were searched with the potential PET-MAD (PET-MAD-S 1.6, learned from r²SCAN without spin), with D3(BJ) added. From 10 choices of reacting atoms it relaxed 80 poses with the bonds half made, tried to climb from 16 of them to saddles, and drove the bonds from 10 other starts, and found 7 paths, repeats included. The choices were of these sorts: the two halves go to the two atoms of one dimer; the two halves go to neighbouring atoms of two dimers in one row; the two halves go to facing atoms of two dimer rows; the two halves go to opposite ends of two neighbouring dimers. One of the lowest paths was then tried in DFT. A lower path, or another reaction altogether, may exist. Any barrier between the gas and the path's start wasn't searched for in DFT.", "zero_point_terms": "They are harmonic, from the vibrations of 19 atoms at and around the reacting bonds, with all the others held. Each is for r²SCAN+rVV10's own states, and needn't suit a method whose value is between others. DFT's are from central differences of 0.03 Å, which soften the turning of an X–H, so that a free H₂'s or HF's reads up to about 200i cm⁻¹. "}, "known_errors": ["This sort of step missed our check against measurements. Against 3 measured activation energies of hydrides' and HCl's sticking on Si(001) and Ge(001), with zero-point terms added and the lowest of our mechanisms for each, r²SCAN+rVV10 was off by 0.33 eV on average (98% of their mean size), and too low in each. On the same structures the error was 0.26 eV (77%) in HSE06-D3(BJ), 0.21 eV (62%) in rev-vdW-DF2, 0.19 eV (57%) in RPBE. An apparent activation energy of sticking is only a rough measure of the saddle's energy from the gas. These checks, and any counts of repeated searches, are from calculations in our DFT code, another code. On our DFT code's structures for 81 cases, VASP's barriers and energies differed from that code's by a mean 0.016 eV in r²SCAN+rVV10 (1.4% of their mean size), by 0.009 eV or less in HSE06-D3(BJ) and RPBE (under 1%), and by 0.031 eV in rev-vdW-DF2 (3%). In the 38 quickest of 64 cases that were repeated whole, r²SCAN+rVV10's values differed by a median 0.013 eV (1%). But three of those searches ended with another path or site, and had values up to fourfold, or 1.5 eV, apart.", "In 94 random steps of this kind, a second search with two to four times the tries found a path more than 0.1 eV lower, or one with no barrier, in 6, where barriers averaged 1.0 eV. Six slower ones hadn't ended, and neither search can find a mechanism that wasn't among its routes.", "In our DFT code, a finer k-mesh moved barriers and reaction energies by under 0.01 eV on average (under 1%), and by 0.17 eV at most.", "Energies are electronic ones, extrapolated to no smearing, with no zero-point, thermal or entropy terms and no spin–orbit coupling. They hold for this slab and coverage, and the slab's size wasn't varied for this case."], "reacting_bonds": {"site_and_mechanism": "the two halves go to the two atoms of one dimer", "bonds_to_form": ["In145–Si11", "C146–Si12"], "bonds_to_break": ["In145–C146"]}, "outcome": "No barrier was found along this path. DFT followed it downhill to the reacted state. It starts 0.37 eV below the reactants apart, with the gas's nearest atom 3.4 Å from one of the surface's. The gas can also stay whole, as the adsorbed complex, and the barrier from that is unknown.", "values": [{"quantity": "barrier from the path's start to its end", "definition": "No saddle was found, in r²SCAN+rVV10. The other methods didn't test that.", "eV": {"r²SCAN+rVV10": 0.0}}, {"quantity": "adsorption energy", "definition": "The energy of the adsorbed complex less that of the reactants apart. It's negative where the gas binds, before it reacts. Only places near the reacting sites were searched.", "eV": {"r²SCAN+rVV10": -0.95, "HSE06-D3(BJ)": -1.04, "rev-vdW-DF2": -0.91, "RPBE": 0.03}, "agreement": "The slab's 3 methods with dispersion agree on the sign, and span 0.13 eV, or 14% of r²SCAN+rVV10's value.", "zero_point_term_to_add_eV": {"r²SCAN+rVV10": 0.01}}, {"quantity": "reaction energy", "definition": "The energy of the path's end less that of the reactants apart. It's negative where the step releases energy. The product is the minimum in which this path ends, and may not be the lowest.", "eV": {"r²SCAN+rVV10": -3.16, "HSE06-D3(BJ)": -3.26, "rev-vdW-DF2": -2.9, "RPBE": -2.25}, "agreement": "The slab's 3 methods with dispersion agree on the sign, and span 0.36 eV, or 11% of r²SCAN+rVV10's value. RPBE, without dispersion, has the same sign as r²SCAN+rVV10.", "zero_point_term_to_add_eV": {"r²SCAN+rVV10": 0.09}}, {"quantity": "reaction energy to the lowest product found", "definition": "The same equation's energy, to the lowest product of a separate search over sites and conformers, which a learned potential proposed and DFT relaxed. No path to that product was calculated. This case's series take this value. Its route or site, before it relaxed: the two halves go to the two atoms of one dimer. In it Si11 is bonded to C146, Si23, Si27 and Si12; Si12 is bonded to Si28, Si24, Si11 and In145; In145 is bonded to C154, C150 and Si12; C146 is bonded to H148, H147, H149 and Si11. It's the lower of the two in r²SCAN+rVV10, but in RPBE the product of the plain reaction energy lies lower.", "eV": {"r²SCAN+rVV10": -3.32, "HSE06-D3(BJ)": -3.41, "rev-vdW-DF2": -3.07, "RPBE": -2.17}, "agreement": "The slab's 3 methods with dispersion agree on the sign, and span 0.34 eV, or 10% of r²SCAN+rVV10's value. RPBE, without dispersion, has the same sign as r²SCAN+rVV10."}], "notes": ["HSE06-D3(BJ)'s exact exchange is on VASP's coarser grid (PRECFOCK = Fast). "], "states": {"about": "All of these are r²SCAN+rVV10's, unless a key names another method. An atom's number is its place in the cell, and a bonded neighbour is any atom within about 1.3 times the sum of the covalent radii, which at a saddle can be a mere contact. Energies count from the surface before the step, with any arriving gas far away. A slab's gap and edges are those of the whole thin slab at its k-points, surface states and underside included, so they aren't the material's own. Those points omit Γ, so they can overstate even the slab's gap, and serve only to compare states. Where a molecule has no bound empty level, its LUMO is a state of its box. The dipole is the whole cell's, and is positive where its positive end is on top. Bader's charges are left out where their basins were doubtful, and on a slab with covalent bonds between like atoms, where their signs can mislead. Hirshfeld's are on another scale, and are usually several times smaller. ", "in_order": [{"state": "the surface before the step", "is": "a minimum", "bonded_neighbours_Å": {"Si11": "Si12 2.34, Si23 2.39, Si27 2.39", "Si12": "Si24 2.33, Si28 2.33, Si11 2.34"}, "hirshfeld_charges_e": {"Si11": -0.08, "Si12": 0.1}, "gap_eV": {"r²SCAN+rVV10": 0.58, "HSE06-D3(BJ)": 0.94}, "band_edges_from_the_vacuum_eV": {"r²SCAN+rVV10": {"highest_filled": -5.35, "lowest_empty": -4.77}, "HSE06-D3(BJ)": {"highest_filled": -5.5, "lowest_empty": -4.56}}, "dipole_e_Å": -0.33}, {"state": "the arriving gas", "is": "a molecule of InC₃H₉", "lengths_Å": {"In145–C146": 2.17}, "bonded_neighbours_Å": {"In145": "C150 2.17, C154 2.17, C146 2.17", "C146": "H148 1.09, H149 1.09, H147 1.09, In145 2.17"}, "hirshfeld_charges_e": {"In145": 0.57, "C146": -0.26}, "homo_lumo_gap_eV": {"r²SCAN+rVV10": 4.73, "HSE06-D3(BJ)": 5.37}}, {"state": "the adsorbed complex", "is": "a minimum off the path, the lowest that was found with the gas whole, which may lie at another site", "energy_eV": -0.95, "lengths_Å": {"In145–C146": 2.18, "In145–Si15": 2.8, "H152–Si26": 2.87}, "bonded_neighbours_Å": {"Si15": "Si16 2.35, Si31 2.37, Si27 2.37, In145 2.80", "Si26": "Si10 2.33, Si41 2.37, Si14 2.38, Si42 2.38", "In145": "C146 2.18, C154 2.21, C150 2.21, Si15 2.80", "C146": "H149 1.09, H148 1.09, H147 1.09, In145 2.18", "H152": "C150 1.09"}, "hirshfeld_charges_e": {"Si15": -0.03, "Si26": 0.01, "In145": 0.39, "C146": -0.26, "H152": -0.02}, "gap_eV": {"r²SCAN+rVV10": 0.59, "HSE06-D3(BJ)": 0.95}, "dipole_e_Å": -0.56, "other_bonds_since_the_reactants": "Si15–In145 formed"}, {"state": "the path's start", "is": "no minimum, but the point from which DFT's free relaxation began, as the potential's search placed it", "energy_eV": -0.37, "lengths_Å": {"In145–Si11": 4.2, "C146–Si12": 3.76, "In145–C146": 2.18}}, {"state": "the path's end", "is": "a minimum", "energy_eV": -3.16, "lengths_Å": {"In145–Si11": 2.59, "C146–Si12": 1.89, "In145–C146": 4.04}, "bonded_neighbours_Å": {"Si11": "Si27 2.36, Si23 2.36, Si12 2.42, In145 2.59", "Si12": "C146 1.89, Si24 2.36, Si28 2.36, Si11 2.42", "In145": "C154 2.16, C150 2.16, Si11 2.59", "C146": "H148 1.09, H149 1.09, H147 1.09, Si12 1.89"}, "hirshfeld_charges_e": {"Si11": -0.05, "Si12": 0.11, "In145": 0.47, "C146": -0.21}, "gap_eV": {"r²SCAN+rVV10": 0.63, "HSE06-D3(BJ)": 1.0}, "dipole_e_Å": 0.1}]}, "structures": {"about": "Positions in Å of the reacting groups and the atoms that hold them, with the vacuum along +z. The slab is periodic in its plane, so two bonded atoms may be printed a cell apart. The minima and saddles are r²SCAN+rVV10's.", "the path's start": "Si11 8.34 7.69 15.30; Si12 10.57 7.69 14.57; Si23 7.80 5.88 13.83; Si24 11.44 5.66 13.81; Si27 7.80 9.50 13.82; Si28 11.43 9.72 13.81; In145 10.20 7.81 19.05; C146 12.10 7.92 17.99; H147 12.32 7.01 17.41; H148 12.18 8.80 17.35; H149 12.87 8.01 18.76; C150 9.36 5.87 19.56; H151 9.72 5.59 20.55; H152 8.27 5.90 19.59; H153 9.68 5.09 18.86; C154 9.43 9.62 19.96; H155 8.89 10.23 19.22; H156 8.74 9.40 20.78; H157 10.25 10.23 20.34", "the path's end": "Si11 8.44 7.69 15.03; Si12 10.86 7.68 15.00; Si23 7.80 5.82 13.74; Si24 11.40 5.73 13.79; Si27 7.80 9.56 13.75; Si28 11.40 9.64 13.80; In145 7.54 7.62 17.46; C146 11.52 7.67 16.77; H147 12.61 7.66 16.77; H148 11.19 8.56 17.32; H149 11.17 6.77 17.30; C150 7.27 5.65 18.31; H151 7.12 5.70 19.39; H152 6.38 5.20 17.85; H153 8.13 5.02 18.09; C154 7.17 9.52 18.42; H155 6.30 10.00 17.96; H156 6.97 9.40 19.49; H157 8.03 10.18 18.28"}, "run_times": ["relaxations with the learned potential PET-MAD and D3(BJ) (144 atoms): 48 s on 8 vCPUs (AMD EPYC).", "r²SCAN+rVV10 relaxation in VASP, with the learned potential PET-MAD choosing the steps, 11 runs (144 to 157 atoms): 600 to 3,049 s each on 32 vCPUs (AMD EPYC, Intel Xeon).", "r²SCAN+rVV10 single point in VASP, after a rough start in RPBE, 13 runs (144 to 157 atoms): 917 to 2,942 s each on 32 vCPUs (AMD EPYC, Intel Xeon).", "search for the step's paths with the learned potential PET-MAD and D3(BJ) (157 atoms): 4,522 s on 16 vCPUs (AMD EPYC).", "r²SCAN+rVV10 relaxation of a molecule in VASP, with the learned potential PET-MAD choosing the steps (13 atoms): 315 s on 8 vCPUs (AMD EPYC).", "r²SCAN+rVV10 single point of a molecule in VASP, after a rough start in RPBE (13 atoms): 185 s on 8 vCPUs (AMD EPYC).", "r²SCAN+rVV10 search for saddles and their ends in VASP, with the learned potential PET-MAD choosing the steps (157 atoms): 5,114 s on 32 vCPUs (AMD EPYC).", "rev-vdW-DF2 single point of a molecule in VASP, after a rough start in RPBE (13 atoms): 73 s on 8 vCPUs (Intel Xeon).", "RPBE single point of a molecule in VASP, after a rough start in RPBE (13 atoms): 42 s on 8 vCPUs (Intel Xeon).", "HSE06-D3(BJ) single point of a molecule in VASP, after a rough start in RPBE (13 atoms): 47 s on 8 vCPUs (AMD EPYC).", "rev-vdW-DF2 single point in VASP, after a rough start in RPBE, 4 runs (144 to 157 atoms): 446 to 657 s each on 16 vCPUs (AMD EPYC).", "RPBE single point in VASP, after a rough start in RPBE, 4 runs (144 to 157 atoms): 320 to 668 s each on 16 vCPUs (AMD EPYC).", "HSE06-D3(BJ) single point in VASP, after a rough start in RPBE, 4 runs (144 to 157 atoms): 1,834 to 3,472 s each on 32 vCPUs (AMD EPYC, Intel Xeon).", "r²SCAN+rVV10 force constants by finite differences in VASP, 3 runs (144 to 157 atoms): 5,917 to 25,374 s each on 32 vCPUs (AMD EPYC).", "r²SCAN+rVV10 force constants by finite differences in VASP (13 atoms): 3,078 s on 8 vCPUs (AMD EPYC).", "search for the lowest product with the learned potential PET-MAD and D3(BJ) (157 atoms): 422 s on 16 vCPUs (Intel Xeon)."]}